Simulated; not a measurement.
{"formula": "Mg2Pd4BiSb", "space_group": "R-3m", "property": "orbital make-up of the electronic states", "method": {"name": "r²SCAN, with Löwdin's projections of the states", "program": "our DFT code", "known_error": "In our tests on 61 crystals, our DFT code and VASP agreed within 0.05 eV on a centre and 1 point on a share nine times in ten, but another choice of orbitals often changes a share by 10 to 60% of itself, and typically moves a centre by 0.1 eV, or by 0.3 for an early metal's d and 0.7 for a metal's p."}, "notes": ["Our DFT code projects the states on free atoms' orbitals, made orthogonal by Löwdin's method, and our own script averages over energy, so counts and shares are approximate.", "A shell's centre is the mean energy of the middle 80% of its filled states, over all its element's atoms, and its marks are the means around their 10% and 90% points. Its count includes its share of the bonds, so a formally empty shell has one too.", "Energies are from the Fermi level, and states are counted down to −12 eV, or −17 for Bi 6s, Bi 6p, Sb 5s and Sb 5p. A shell may have gaps between its marks, so its centre is a mean and needn't be a level. Weight in a distant band can pull a mark far out, and the centre too.", "Densities of states are of both spins, and are converged to about 5%, except beside narrow peaks and in dips. Those at the Fermi level are averaged over about 0.1 eV, so beside a steep edge they take in its tail.", "The rest of the states lies in shells that aren't named, such as most elements' outer s, or in no orbital, as between the atoms. Most metals' empty p shells aren't projected on, so their neighbours' counts and shares take in part of that weight.", "These states are calculated without spin–orbit coupling, which would split Bi 6p and Sb 5p."], "structure": {"cell": {"a": 4.632, "c": 22.917}, "sites": [["Mg", "6c", 0, 0, 0.2499], ["Pd", "6c", 0, 0, 0.1289], ["Pd", "6c", 0, 0, 0.3808], ["Bi", "3a", 0, 0, 0], ["Sb", "3b", 0, 0, 0.5]], "relaxed_in": "r²SCAN", "starting_structure": "a calculated one from the Alexandria database"}, "values": {"filled_shells": {"Pd 4d": {"electrons_per_atom": 9.5, "centre_eV": -3.21, "lower_mark_eV": -4.8, "upper_mark_eV": -1.7}, "Bi 6s": {"electrons_per_atom": 1.8, "centre_eV": -11.33, "lower_mark_eV": -12.4, "upper_mark_eV": -3.2}, "Bi 6p": {"electrons_per_atom": 3.7, "centre_eV": -3.87, "lower_mark_eV": -6.2, "upper_mark_eV": -0.7}, "Sb 5s": {"electrons_per_atom": 1.6, "centre_eV": -10.19, "lower_mark_eV": -11.2, "upper_mark_eV": -2.5}, "Sb 5p": {"electrons_per_atom": 3.7, "centre_eV": -4.3, "lower_mark_eV": -6.4, "upper_mark_eV": -0.7}}, "states_at_the_fermi_level_per_eV_per_atom": 0.32, "mean_states_per_eV_per_atom_in_ranges_from_the_fermi_level": {"−1.5 to 0 eV": 0.54, "−0.3 to 0 eV": 0.34, "0 to 0.3 eV": 0.3, "0 to 1.5 eV": 0.22}, "shares_at_the_fermi_level_percent": {"Pd 4d": 32, "Bi 6p": 20, "Sb 5p": 18, "Sb 5s": 4, "Bi 6s": 2, "the rest": 24}, "states_at_the_fermi_level_per_eV_per_atom_of_its_element": {"Pd 4d": 0.2, "Bi 6s": 0.061, "Bi 6p": 0.51, "Sb 5s": 0.095, "Sb 5p": 0.46}}, "ground_state": {"method": "r²SCAN", "program": "our DFT code", "energy_above_hull_meV_per_atom": 53, "magnetic_order": "none"}, "notes_on_the_results": {"notes": ["Within 1.5 eV of the Fermi level the density of states, per eV and atom and averaged over about 0.1 eV, is highest (1.00) at −1.25 eV. It stays above half of that from −1.43 to −0.88 eV. Within 1.5 eV of the Fermi level it is lowest (0.14) at +1.15 eV."]}, "run_times": {"this_property": ["Our DFT code, r²SCAN single point with density of states (8 atoms, 9×9×9 k-mesh, 17×17×17 k-mesh for the density of states): 27 s on 16 vCPUs (AMD EPYC)."]}}